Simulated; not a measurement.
{"formula": "NaCuPaS3", "space_group": "Cmcm", "property": "Bader charges", "method": {"name": "r²SCAN, with Bader's analysis of the density", "program": "our DFT code", "known_error": "In our tests on over 100 crystals, our DFT code's and VASP's mean charges of an element differed by 0.01 e in the median, and by about 0.3 e at most, in perchlorates, where our DFT code's match a calculation with all the electrons."}, "notes": ["A Bader charge is not an oxidation state: in a salt it's usually smaller, and in an alloy it also counts how the atoms share the space.", "Our own script averages the atoms' charges, and gives any maximum of the density on a bond between two like atoms of a non-metal or metalloid to those atoms.", "The values leave out spin–orbit coupling.", "The remaining notes are on the crystal's structure and ground state.", "Few compounds of Pa have been made, so a missing competing phase is likelier than usual.", "A partly filled 5f shell has several states in r²SCAN, and a calculation can end in one that is up to 0.1 eV per atom above the lowest, with another gap and another ranking of the magnetic orders.", "r²SCAN puts the filled 5f levels of protactinium too high and the empty ones too low, so the real gap may be much wider than r²SCAN's.", "With spin–orbit coupling a gap in r²SCAN is usually too narrow, so it needn't be nearer the real one than the gap without.", "r²SCAN can choose the wrong magnetic order, or give one to a crystal that really has none."], "caution": "The crystal's structure or ground state is in some doubt; see the notes after the results.", "structure": {"cell": {"a": 3.972, "b": 12.787, "c": 10.443}, "sites": [["Na", "4c", 0, 0.2506, 0.25], ["Cu", "4c", 0, 0.527, 0.25], ["Pa", "4a", 0, 0, 0], ["S", "4c", 0, 0.9238, 0.25], ["S", "8f", 0, 0.3658, 0.5738]], "relaxed_in": "r²SCAN", "starting_structure": "a calculated one from the Open Quantum Materials Database"}, "values": {"mean_charges_e": {"Na": 0.89, "Cu": 0.41, "Pa": 2.18, "S": -1.16}, "mean_basin_volumes_Å3": {"Na": 10.3, "Cu": 13.3, "Pa": 19.8, "S": 29.7}}, "ground_state": {"method": "r²SCAN", "program": "our DFT code", "energy_above_hull_meV_per_atom": 14, "magnetic_order": "antiferromagnetic"}, "notes_on_the_results": {"notes": ["The remaining notes are on the crystal's structure and ground state.", "The ground state's moments on protactinium are the spins alone, without the orbital moments that spin–orbit coupling brings. The real moments on protactinium, and their order, may be quite different, or they may vanish.", "Against the structure on which the magnetic orders were first compared, the lowest one's relaxation strains the crystal by up to 2.9%."]}, "run_times": {"this_property": ["Our DFT code, r²SCAN single point with Bader charges (24 atoms, 90 k-points, spin-polarised): 4.8 min on 16 vCPUs (Intel Xeon)."]}}